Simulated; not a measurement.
{"material": "amorphous Sc₀.₅Si₀.₅O₁.₀₇N₀.₄₆ on AlGaAs₂", "family": "amorphous insulators on silicon, germanium and other cubic channels", "design": {"channel": "AlGaAs2", "host": "Sc", "guest": "Si", "share": 0.5, "nitrogen": 0.3}, "what": "one cell of amorphous Sc₀.₅Si₀.₅O₁.₀₇N₀.₄₆", "formula": "Sc23N21O49Si23", "method": "Quenched from the melt with the learned potential PET-MAD, which also gave the vibrations, and relaxed with its cell in r²SCAN (our DFT code). The gap with vibrations is from one snapshot, so its difference from the gap at rest is noisy. A gap is at Γ. It passes over one filled level for every 20 anions, and up to as many empty ones that are spread over fewer than ten atoms. The optical permittivity is from r²SCAN in VASP.", "check_against_measurements": {"summary": "This method failed its check, against internal photoemission from one group on 12 channels and photoemission from seven groups on silicon. Between channels, a change in the insulator's conduction edge over the channel's valence edge was 0.68 eV off (root mean square), where 0.5 was allowed and predicting no change gives 0.70. A change of insulator was 0.69 eV off for electrons, against 0.64, and 0.87 for holes, against 0.92. Without silica, both were about twice as far off as predicting no change. Against internal photoemission, the conduction edges of insulators other than silica lay 0.5 eV too low on silicon, on average, and 0.5 eV too high on germanium. Barriers for holes were 0.7 eV too high on average, and Al₂O₃'s and HfO₂'s on silicon 0.9 to 2.3 eV too high. Nine of the alloy channels weren't compared, SiGe among them. The channel's gap, which the barrier for electrons subtracts, is unchecked, as are the density, the permittivity and the bonds.", "properties": {}}, "caveats": ["By our own rule, a cell is partly crystallised if its cations' strongest Bragg peak is over half a perfect crystal's. Glassy ones have 0.15 to 0.4 of it, and some lie between.", "The hybrid's gaps of these glasses can miss those of real films by about 2 eV either way. Silica's is 9.9 eV against a measured 8.9 (Afanas'ev and Stesmans, 2000)."], "quench_ps": 13.8, "partly_crystallised": false, "density_g_cm3": 3.079, "optical_permittivity_zz": 3.652, "gap_ev": {"r2scan": 3.686, "hse06": 4.788, "dielectric_dependent_pbe0": 5.772, "dielectric_dependent_pbe0_with_vibrations": 5.64}, "cations": {"Sc": {"anions_around": 5.696, "median_bond_angstrom": 2.147}, "Si": {"anions_around": 4.0, "median_bond_angstrom": 1.678}}, "largest_force_left_ev_angstrom": 0.051, "structure_from_learned_potential": {"lattice_angstrom": [[11.446, 0.0, 0.0], [0.0, 11.446, 0.0], [0.0, 0.0, 11.446]], "sites_fractional": [["N", 0.2982, 0.806, 0.9915], ["O", 0.1933, 0.9189, 0.6273], ["N", 0.282, 0.0591, 0.4609], ["O", 0.1047, 0.7906, 0.2084], ["N", 0.6624, 0.0035, 0.3772], ["O", 0.3908, 0.3297, 0.1989], ["O", 0.0646, 0.6478, 0.9798], ["Si", 0.6011, 0.1354, 0.3548], ["O", 0.8662, 0.6143, 0.3115], ["O", 0.094, 0.8282, 0.8453], ["O", 0.6407, 0.5838, 0.7956], ["N", 0.7128, 0.8868, 0.9609], ["O", 0.6013, 0.3957, 0.6483], ["N", 0.4328, 0.0672, 0.6396], ["Sc", 0.0734, 0.3945, 0.9256], ["O", 0.1633, 0.2718, 0.1679], ["Si", 0.3607, 0.75, 0.8677], ["Sc", 0.3187, 0.6371, 0.6431], ["O", 0.3743, 0.5017, 0.3845], ["Si", 0.9232, 0.6122, 0.9601], ["O", 0.9702, 0.8623, 0.6141], ["Si", 0.2508, 0.3514, 0.5731], ["Si", 0.5462, 0.2188, 0.9592], ["Sc", 0.2186, 0.9388, 0.8067], ["Si", 0.3544, 0.0245, 0.3386], ["Si", 0.7282, 0.8828, 0.3324], ["Sc", 0.1132, 0.8215, 0.0268], ["O", 0.0582, 0.2336, 0.8609], ["O", 0.1009, 0.8316, 0.4385], ["Sc", 0.7229, 0.6598, 0.1944], ["Sc", 0.4392, 0.3417, 0.7163], ["Sc", 0.7642, 0.7176, 0.7323], ["O", 0.8404, 0.0666, 0.5637], ["O", 0.9448, 0.9214, 0.033], ["Si", 0.6205, 0.5435, 0.6578], ["Si", 0.0969, 0.1894, 0.7282], ["Sc", 0.8064, 0.5052, 0.4466], ["O", 0.1494, 0.3828, 0.4817], ["N", 0.2272, 0.2267, 0.6603], ["O", 0.9707, 0.5256, 0.5272], ["Si", 0.8285, 0.8455, 0.0577], ["N", 0.8989, 0.6381, 0.8102], ["Sc", 0.4128, 0.7212, 0.1096], ["N", 0.7525, 0.5845, 0.6019], ["N", 0.6143, 0.2428, 0.2434], ["Sc", 0.5053, 0.736, 0.4564], ["O", 0.8434, 0.0514, 0.8502], ["O", 0.4143, 0.5621, 0.0294], ["N", 0.8498, 0.6979, 0.0603], ["Si", 0.4741, 0.0755, 0.7811], ["Sc", 0.4699, 0.3591, 0.3785], ["Sc", 0.24, 0.8195, 0.3278], ["Sc", 0.912, 0.4858, 0.6906], ["N", 0.1421, 0.6034, 0.3756], ["N", 0.2904, 0.6187, 0.8357], ["O", 0.089, 0.0524, 0.7596], ["O", 0.5067, 0.6084, 0.6006], ["Si", 0.5849, 0.8136, 0.997], ["N", 0.2492, 0.4015, 0.9851], ["O", 0.2962, 0.4593, 0.6514], ["Sc", 0.0058, 0.0528, 0.9158], ["Si", 0.4752, 0.2087, 0.1853], ["O", 0.4955, 0.8889, 0.0794], ["O", 0.0627, 0.4724, 0.7719], ["O", 0.3365, 0.6851, 0.2618], ["O", 0.4482, 0.453, 0.848], ["Si", 0.1034, 0.8241, 0.5805], ["Sc", 0.6224, 0.0097, 0.5764], ["O", 0.6371, 0.4253, 0.4319], ["O", 0.278, 0.9793, 0.225], ["O", 0.5997, 0.3484, 0.9992], ["O", 0.9629, 0.1808, 0.414], ["O", 0.3325, 0.7389, 0.5], ["Si", 0.335, 0.5044, 0.9229], ["O", 0.3824, 0.0089, 0.8655], ["Sc", 0.9096, 0.4774, 0.1738], ["O", 0.534, 0.8615, 0.5621], ["Si", 0.3313, 0.1508, 0.5635], ["N", 0.4498, 0.1565, 0.0533], ["O", 0.6519, 0.759, 0.3435], ["Si", 0.7135, 0.0253, 0.8906], ["O", 0.3427, 0.809, 0.738], ["O", 0.506, 0.7643, 0.8833], ["O", 0.4075, 0.8939, 0.3738], ["Si", 0.8592, 0.9233, 0.5534], ["N", 0.8148, 0.3268, 0.5507], ["Si", 0.271, 0.5646, 0.3106], ["O", 0.8515, 0.8706, 0.4158], ["N", 0.4972, 0.2144, 0.8215], ["Sc", 0.024, 0.2538, 0.2741], ["N", 0.4536, 0.1269, 0.3073], ["Si", 0.2612, 0.3664, 0.1305], ["O", 0.1363, 0.6953, 0.6319], ["O", 0.8927, 0.2925, 0.17], ["O", 0.9939, 0.4202, 0.3288], ["O", 0.7802, 0.8634, 0.1971], ["O", 0.7504, 0.8754, 0.6292], ["Sc", 0.0964, 0.659, 0.8036], ["Sc", 0.578, 0.531, 0.9607], ["Si", 0.0694, 0.4892, 0.4306], ["Sc", 0.001, 0.734, 0.3286], ["O", 0.9928, 0.2291, 0.6416], ["Sc", 0.343, 0.9935, 0.0442], ["N", 0.6095, 0.195, 0.4927], ["N", 0.5981, 0.6855, 0.0725], ["Si", 0.9001, 0.2008, 0.5371], ["O", 0.7328, 0.4805, 0.1717], ["O", 0.6703, 0.1379, 0.9715], ["O", 0.1671, 0.0006, 0.9829], ["Si", 0.6688, 0.3222, 0.5312], ["Sc", 0.7262, 0.3106, 0.1238], ["O", 0.2326, 0.4877, 0.1991], ["N", 0.9229, 0.4675, 0.9975], ["Sc", 0.359, 0.9103, 0.5628], ["N", 0.3779, 0.2899, 0.5206], ["O", 0.6113, 0.0156, 0.7836]]}, "structure_after_r2scan": {"lattice_angstrom": [[11.612, 0.198, -0.083], [0.198, 11.26, 0.056], [-0.083, 0.056, 11.382]], "sites_fractional": [["N", 0.2973, 0.8109, 0.9923], ["O", 0.1907, 0.9209, 0.623], ["N", 0.2845, 0.056, 0.4583], ["O", 0.101, 0.8022, 0.2095], ["N", 0.6617, 0.9972, 0.3858], ["O", 0.3917, 0.3311, 0.2034], ["O", 0.0657, 0.6536, 0.9815], ["Si", 0.6013, 0.1327, 0.3583], ["O", 0.8699, 0.6098, 0.3084], ["O", 0.0903, 0.8359, 0.8444], ["O", 0.6487, 0.5838, 0.7997], ["N", 0.7089, 0.8849, 0.9645], ["O", 0.6175, 0.3923, 0.6514], ["N", 0.4305, 0.0638, 0.6402], ["Sc", 0.0854, 0.3885, 0.9288], ["O", 0.1676, 0.2742, 0.16], ["Si", 0.3599, 0.7528, 0.8697], ["Sc", 0.3199, 0.6348, 0.6461], ["O", 0.3676, 0.5031, 0.387], ["Si", 0.9295, 0.6115, 0.9609], ["O", 0.9697, 0.8579, 0.6161], ["Si", 0.2484, 0.3512, 0.5828], ["Si", 0.5426, 0.2207, 0.9603], ["Sc", 0.2125, 0.9445, 0.8031], ["Si", 0.3598, 0.0222, 0.3381], ["Si", 0.7277, 0.8751, 0.337], ["Sc", 0.1142, 0.825, 0.0285], ["O", 0.0579, 0.2298, 0.8611], ["O", 0.0959, 0.8351, 0.4365], ["Sc", 0.7253, 0.6556, 0.1946], ["Sc", 0.4529, 0.3505, 0.7099], ["Sc", 0.7667, 0.7184, 0.7336], ["O", 0.8548, 0.0717, 0.5574], ["O", 0.938, 0.9195, 0.0327], ["Si", 0.627, 0.5434, 0.6617], ["Si", 0.0897, 0.1917, 0.725], ["Sc", 0.8021, 0.5101, 0.4462], ["O", 0.151, 0.3892, 0.4888], ["N", 0.218, 0.2201, 0.6579], ["O", 0.9677, 0.5263, 0.5206], ["Si", 0.8266, 0.8422, 0.0596], ["N", 0.9046, 0.638, 0.8091], ["Sc", 0.4129, 0.7247, 0.1126], ["N", 0.7529, 0.588, 0.6031], ["N", 0.6151, 0.2366, 0.2432], ["Sc", 0.5026, 0.7307, 0.4551], ["O", 0.8324, 0.0496, 0.8451], ["O", 0.4169, 0.5645, 0.0318], ["N", 0.85, 0.6926, 0.0605], ["Si", 0.4673, 0.0766, 0.7827], ["Sc", 0.4644, 0.3566, 0.3844], ["Sc", 0.2334, 0.8287, 0.3271], ["Sc", 0.9232, 0.4848, 0.6898], ["N", 0.1362, 0.6054, 0.3706], ["N", 0.2904, 0.6228, 0.8382], ["O", 0.0735, 0.0518, 0.7475], ["O", 0.5062, 0.5995, 0.6059], ["Si", 0.5819, 0.8155, 0.9997], ["N", 0.2613, 0.3995, 0.982], ["O", 0.2969, 0.456, 0.6629], ["Sc", 0.9965, 0.0451, 0.9056], ["Si", 0.4773, 0.2078, 0.1866], ["O", 0.4921, 0.8944, 0.0786], ["O", 0.0711, 0.4716, 0.7733], ["O", 0.3272, 0.6891, 0.26], ["O", 0.4556, 0.46, 0.8461], ["Si", 0.1022, 0.8257, 0.579], ["Sc", 0.6135, 0.0021, 0.5806], ["O", 0.6272, 0.4328, 0.4308], ["O", 0.2812, 0.9837, 0.2231], ["O", 0.5977, 0.3485, 0.0021], ["O", 0.9876, 0.1807, 0.4179], ["O", 0.332, 0.7371, 0.5011], ["Si", 0.3417, 0.5056, 0.9232], ["O", 0.3717, 0.017, 0.8644], ["Sc", 0.9105, 0.47, 0.1723], ["O", 0.5335, 0.8512, 0.5671], ["Si", 0.3269, 0.1486, 0.5639], ["N", 0.4483, 0.1593, 0.0536], ["O", 0.655, 0.7507, 0.3478], ["Si", 0.7076, 0.0229, 0.8913], ["O", 0.3407, 0.8128, 0.7387], ["O", 0.5027, 0.7642, 0.8872], ["O", 0.4115, 0.887, 0.3718], ["Si", 0.861, 0.9265, 0.5535], ["N", 0.8145, 0.3272, 0.5233], ["Si", 0.2651, 0.5675, 0.3086], ["O", 0.8516, 0.8635, 0.4187], ["N", 0.4939, 0.2167, 0.821], ["Sc", 0.0329, 0.2443, 0.2674], ["N", 0.4563, 0.1247, 0.3096], ["Si", 0.2658, 0.368, 0.129], ["O", 0.14, 0.6946, 0.6324], ["O", 0.8934, 0.2826, 0.1709], ["O", 0.0069, 0.4135, 0.3204], ["O", 0.78, 0.8587, 0.2009], ["O", 0.7529, 0.8841, 0.6303], ["Sc", 0.0986, 0.6614, 0.8047], ["Sc", 0.58, 0.5335, 0.9635], ["Si", 0.0677, 0.4892, 0.4259], ["Sc", 0.9981, 0.7368, 0.3254], ["O", 0.984, 0.2503, 0.6452], ["Sc", 0.3373, 0.0012, 0.0423], ["N", 0.6044, 0.198, 0.4941], ["N", 0.597, 0.6859, 0.077], ["Si", 0.9085, 0.2058, 0.5296], ["O", 0.7349, 0.4756, 0.1653], ["O", 0.6664, 0.1364, 0.9739], ["O", 0.1585, 0.0056, 0.9808], ["Si", 0.6704, 0.3236, 0.5234], ["Sc", 0.7266, 0.3019, 0.1255], ["O", 0.2328, 0.4916, 0.1944], ["N", 0.9383, 0.4649, 0.9983], ["Sc", 0.3581, 0.9053, 0.5664], ["N", 0.3734, 0.2892, 0.5277], ["O", 0.6025, 0.0101, 0.7885]]}, "run_times": ["r²SCAN and HSE06 on the channel's crystal in our DFT code (8 atoms): 41 s on 16 vCPUs (AMD EPYC).", "melt, quench and vibrations of the glass with PET-MAD, 6 runs (116 atoms): 2,148 to 4,333 s each on 4 vCPUs (AMD EPYC).", "r²SCAN relaxation of the glass in our DFT code, 6 runs (116 atoms): 137 to 401 s each on 16 vCPUs (AMD EPYC, Intel Xeon).", "levels of the glass in our DFT code, once with HSE06 and twice with dielectric-dependent PBE0, 6 runs (116 atoms): 233 to 393 s each on 16 vCPUs (AMD EPYC, Intel Xeon).", "melt and quench of the insulator on the channel with PET-MAD, 10 runs (245 atoms): 622 to 1,292 s each on 16 vCPUs (AMD EPYC, Intel Xeon).", "r²SCAN relaxation of the stack in our DFT code, 10 runs (245 atoms): 180 to 632 s each on 16 vCPUs (AMD EPYC, Intel Xeon)."]}